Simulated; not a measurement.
{"formula": "MnNi6Pt12", "space_group": "R-3", "property": "relaxed structure and formation energy", "method": {"name": "r²SCAN", "program": "dft", "known_error": "On magnetic metals in our tests, it missed measured formation enthalpies by 0.08 eV per atom and volumes by 2% on average. Its competing phases and elements may have used any of our builds. Put on one zero, their energies agreed within 0.13 meV per atom in nine of ten, but about one magnetic run in fifty ended in another state."}, "notes": ["A learned potential took the relaxation's first steps, and DFT finished it. No distortion of lower symmetry was looked for, except any that an order of spins or orbitals brings, so the crystal may be unstable against one.", "The values with spin–orbit coupling rest on a further run, with no atom moved and the spins started along c. All the others leave it out.", "The hull is built from a list of measured and predicted phases of these elements, in the same method. Most of those were relaxed by a learned potential and then loosely by DFT, which in a few left the potential's cell as it was.", "In our tests the cohesive energies of 22 transition metals missed by 0.4 eV per atom on average, and a compound carries its elements' errors in proportion.", "The states at the Fermi level are averaged over about 0.1 eV.", "A label such as Pt1 counts that element's sites, in the structure's order.", "The formation energy is relative to antiferromagnetic δ-Mn (lower in r²SCAN than its usual form), ferromagnetic fcc Ni and fcc Pt.", "Our list of phases has no other structure of this formula, so none was compared.", "r²SCAN can give a metal moments that are too large, or that the real one lacks, and can choose the wrong order."], "values": {"formation_energy_eV_per_atom": -0.159, "energy_above_hull_meV_per_atom": 50, "cohesive_energy_eV_per_atom": 5.39, "band_gap_eV": 0.0, "states_at_fermi_level_per_eV_per_atom": 0.93, "unenhanced_sommerfeld_coefficient_mJ_per_K2_per_mol_of_atoms": 2.2, "density_g_per_cm3": 17.19, "volume_Å3_per_atom": 13.97, "magnetic_order": "ferromagnetic", "kind_of_order_is_decided_in_this_method": true, "net_moment_μB_per_formula_unit": 13.56, "formation_energy_with_spin_orbit_eV_per_atom": -0.149, "band_gap_with_spin_orbit_eV": 0.0, "states_at_fermi_level_with_spin_orbit_per_eV_per_atom": 1.05, "dimensions_of_bonding": 3, "is_polar": false, "nearest_neighbours_Å": {"Ni–Pt": 2.62, "Mn–Pt": 2.73}, "neighbours": {"Mn": "12 Pt (6 at 2.73 and 6 at 2.75 Å) [cuboctahedron]", "Ni": "9 Pt at 2.62 to 2.80 Å and 3 Ni (2 at 2.67 and 1 at 2.71 Å) [cuboctahedron]", "Pt1": "4 Ni at 2.62 to 2.80 Å, 7 Pt at 2.67 to 2.79 Å and 1 Mn at 2.73 Å [cuboctahedron]", "Pt2": "5 Ni at 2.64 to 2.72 Å, 6 Pt at 2.67 to 2.79 Å and 1 Mn at 2.75 Å [cuboctahedron]"}, "shortest_distances_of_other_pairs_Å": {"Mn–Ni": 3.83}, "lowest_mixture_of_other_formulas": [{"formula": "NiPt2", "space_group": "I4/mmm", "share_of_atoms": 0.474, "formation_energy_eV_per_atom": -0.125, "structure_is_from": "Alexandria"}, {"formula": "NiPt", "space_group": "P4/mmm", "share_of_atoms": 0.316, "formation_energy_eV_per_atom": -0.132, "structure_is_from": "the Materials Project"}, {"formula": "MnPt3", "space_group": "Pm-3m", "share_of_atoms": 0.21, "formation_energy_eV_per_atom": -0.515, "structure_is_from": "the Materials Project"}], "energy_above_that_mixture_meV_per_atom": 50}, "structure": {"cell": {"a": 11.775, "c": 6.631}, "sites": [["Mn", "3a", 0, 0, 0], ["Ni", "18f", 0.0354, 0.2842, 0.3262], ["Pt", "18f", 0.012, 0.1402, 0.665], ["Pt", "18f", 0.0656, 0.5583, 0.6727]], "relaxed_in": "r²SCAN", "before_relaxation": {"source": "a calculated one from the Alexandria database", "space_group": "R-3", "cell": {"a": 11.859, "c": 6.672}, "sites": [["Mn", "3a", 0, 0, 0], ["Ni", "18f", 0.0352, 0.2839, 0.3289], ["Pt", "18f", 0.0129, 0.1406, 0.6654], ["Pt", "18f", 0.0671, 0.56, 0.6708]]}}, "run_times": {"relaxation_and_ground_state": ["The learned potential PET-OMat, first guess at the structure, which DFT may not use (19 atoms): 8 s on 4 vCPUs (Intel Xeon).", "r²SCAN single point (19 atoms, 32 k-points, spin-polarised): 58 s on 4 vCPUs (Intel Xeon).", "r²SCAN single point, 11 runs (spin-polarised): from 34 s (19 atoms, 200 k-points, light settings) to 8.5 min (76 atoms, 98 k-points) on 16 vCPUs (Intel Xeon), summing to 31 min.", "r²SCAN relaxation, 3 runs (spin-polarised): from 81 s (19 atoms, 175 k-points, 7 steps) to 29 min (76 atoms, 50 k-points, 5 steps) on 16 vCPUs (Intel Xeon), summing to 33 min.", "r²SCAN single point with band energies (19 atoms, 392 k-points, bands at 154 k-points, spin-polarised): 2.0 min on 16 vCPUs (Intel Xeon).", "r²SCAN single point with density of states (19 atoms, 80 k-points, 640-point k-mesh for the density of states, spin-polarised): 71 s on 16 vCPUs (Intel Xeon).", "r²SCAN+SOC single point with density of states (19 atoms, 80 k-points, 640-point k-mesh for the density of states): 3.2 min on 16 vCPUs (Intel Xeon).", "Together these used 19 vCPU-hours."]}}